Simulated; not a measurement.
{"title": "Selective deposition: H₂ [hydrogen] on what RuCpEt(CO)₂ [dicarbonyl(cyclopentadienyl)(ethyl)ruthenium] leaves on a disordered RuO₂ layer on Ru(0001), with 3.8 OH per nm² (a model of ruthenium's native oxide)", "notation": "A star marks what is bound to the surface. Cp is cyclopentadienyl, Et is ethyl and CO is carbonyl. Where an atom is called the face's, it may be the fragment's.", "series": [{"series": "Selective deposition: H₂ [hydrogen] on what RuCpEt(CO)₂ [dicarbonyl(cyclopentadienyl)(ethyl)ruthenium] leaves on each surface", "what_changes": "the surface"}, {"series": "Selective deposition: H₂ [hydrogen] on what each precursor leaves on a disordered RuO₂ layer on Ru(0001), with 3.8 OH per nm² (a model of ruthenium's native oxide)", "what_changes": "the precursor"}, {"series": "Selective deposition: each co-reactant on what RuCpEt(CO)₂ [dicarbonyl(cyclopentadienyl)(ethyl)ruthenium] leaves on a disordered RuO₂ layer on Ru(0001), with 3.8 OH per nm² (a model of ruthenium's native oxide)", "what_changes": "the co-reactant"}], "method": {"slab": "The slab has 3 atomic layers of the metal, of which the lowest is held at the bulk's places, under 16 formula units of RuO₂ that a learned potential cooled from 1400 K. r²SCAN+rVV10 chose the places of three split water molecules, and then relaxed shaken forms and the potential's annealed ones, until 60 further shakes gained under 0.02 eV. It carries the product of the fastest first reaction that was found, RuCpEt(CO)₂ → C₉H₉O₂Ru* + H*, by C–H scission. For this record DFT relaxed all but the 25 held atoms of the slab's 154 (Ru₉₂C₉H₁₆O₃₇), in a periodic cell of 13.49 by 13.49 Å at 120° (1.57 nm²) that is 30 Å high.", "dft": "Plane-wave PAW DFT, with a cutoff of 540 eV (around which the plane waves fade out), the single k-point (0.25, 0.25), Gaussian smearing of 0.2 eV and a dipole correction. Each gas is one molecule in a box, at the same cutoff. Structures were converged on r²SCAN+rVV10's own forces, to 0.03 eV/Å unless a doubt says otherwise, by our optimiser, in which a learned potential only chooses the next point. Each energy is then a single point with a search for lower electronic states, magnetic ones included. The values in optB88-vdW, rev-vdW-DF2 and RPBE are such single points on r²SCAN+rVV10's structures, and not those methods' own minima or saddles. RPBE has no dispersion term, so can put a state that dispersion binds, as it does a large adsorbed molecule, far too high.", "search_for_poses": "The bound state is the lowest unreacted one that the searches for reactions met, so only places near the reacting sites were tried.", "search_for_reactions": "The sorts of reaction were chosen by rule, from the molecule's groups and the face's sites. Each was searched with the potential PET-MAD (PET-MAD-S 1.6, learned from r²SCAN without spin), with D3(BJ) added, from many docked starts at a few sites of each kind, by climbing from half-made bonds and by driving them. DFT followed the likeliest paths of the likeliest sorts, going by their tops and by how firmly their products are held. A product is its own path's, and a lower one may lie at another site. A saddle has a negative curvature in DFT, and was followed down on both sides. No barrier was searched for between the gas, the bound state and a path's own start. A lower path, or another reaction altogether, may exist.", "warnings": "The optimiser's points go through the program's interface for dynamics, which can warn of a trajectory's energy whenever the search jumps to an unrelated structure. A real change of electronic state at a given structure shows against its single point, and is then listed as a doubt.", "states": "All of these are r²SCAN+rVV10's, unless a key names another method. An atom's number is its place in the cell, and a bonded neighbour is any atom within about 1.3 times the sum of the covalent radii, which at a saddle can be a mere contact. Energies count from the surface before the step, with any arriving gas far away. An imaginary wavenumber is from DFT's curvature along a direction that the optimiser's model gave, so its size is a lower limit. Atoms' moments are Hirshfeld's. Where a molecule has no bound empty level, its LUMO is a state of its box. A d band's centre is taken from 10 eV below the Fermi level to 5 eV above. The dipole is the whole cell's, and is positive where its positive end is on top. Lists of vibrations hold the other atoms still, and so can give a smaller imaginary one. Positions are those of the molecule and the atoms that hold it, with the vacuum along +z."}, "known_errors": ["This method's transition states missed our check against measurements: r²SCAN+rVV10 put 18 of 19, mostly of small molecules on silicon and metals, lower against the gas than experiments do, and was off by 0.38 eV on average (76% of their mean size, or 3.7 decades in a rate at 250 °C), and rev-vdW-DF2 by 0.30 eV (59%). A second check judged r²SCAN+rVV10's mean errors by pass marks that we fixed beforehand. Its measurements are mostly of small molecules, and its desorptions mostly of weakly bound ones, near 200 K. The 55 free-energy barriers to desorption from metals were 22% off, mostly too high, which passes, but is no better than guessing one value for all (rev-vdW-DF2 was 30% off, mostly too low, and misses). Without Au and Ag r²SCAN+rVV10's error is 32%, which would miss. The 31 on bare oxides and graphite were 18% off, which passes (rev-vdW-DF2 was 29% off, and misses). The 20 prefactors of desorption were 1.5 decades off, mostly too high, which only just passes, but is no better than guessing one value for all. The 16 free-energy barriers to a first reaction on metals were 26% off, mostly too low, which misses (rev-vdW-DF2 was 26% off, mostly too low, and misses). The 14 free-energy barriers to a layer's decomposition on metals were 51% off, mostly too high, which misses, and is no better than guessing one value for all (rev-vdW-DF2 was 50% off, and misses). The worst was four times too high, in a perfect layer that left its fragments no free site, and 3 more layers gave no value. The 10 chances that a precursor reacts at a collision were 4.2 decades off, too high in 8, which misses, and is no better than guessing one value for all (rev-vdW-DF2 was 4.0 decades off, too high in 8, and misses). About half of those references are our estimates from the dose that saturates a face, whereas the calculation is for its best site. The 12 chances that H₂ or CH₄ reacts at a collision with a metal were 1.6 decades off, too high in 12, which passes (rev-vdW-DF2 was 1.0 decades off, too high in 10, and passes). The 43 full layers' densities were 27% off, which misses. On metals the outcome was right for 42 of 43 molecules that react on heating, and 18 of 27 that leave whole, which misses. Another 5 of its slowest cases hadn't ended. No rate was checked for a precursor of Mo, Ru or Hf, on a native oxide, or for any precursor on a layer.", "In r²SCAN+rVV10, 39 bound states moved by 0.02 eV on average (1% of the binding), and by 0.2 eV at most. The tops of 34 fastest reactions moved by 0.11 eV (11% of the barrier): four were lower by 0.1 to 0.5 eV, and three were higher, the worst by 0.8 and 1.2 eV. Once a slower reaction's top fell by 0.5 eV, which made it the fastest. Both searches share their potentials and their rules for sites, so they can miss the same path.", "Outside the rates, energies are electronic ones, extrapolated to no smearing, with no zero-point, thermal or entropy terms and no spin–orbit coupling. They hold for this slab and coverage, and the slab's size wasn't varied for this case.", "The face is one ideal slab, without steps, defects or impurities other than any that its description names, and it carries one such molecule in each cell.", "These are calculated steps on ideal slabs, and no forecast of whether or where a film grows, even where the methods agree. A rule that we built on such steps called 22 of 50 published cases of selective deposition rightly (44%), where always saying “no selectivity” gets 25."], "binding": {"value": {"quantity": "adsorption energy, which is negative where it binds. With its sign turned it's the barrier to desorption, if none lies in the way of adsorption", "eV": {"r²SCAN+rVV10": -0.03, "optB88-vdW": -0.04, "rev-vdW-DF2": -0.03, "RPBE": 0.01}, "agreement": "The slab's 3 methods with dispersion agree on the sign, and span 0.01 eV."}, "held_by": "no bond or hydrogen bond, going by distances", "shortest_distances_Å": {"its H to the face's C": 3.17}, "states": {"the surface alone": {"bonded_neighbours_Å": {"Ru133": "9 C at 1.87 to 2.29", "C151": "O152 1.15, Ru133 1.87"}, "bader_charges_e": {"Ru133": 0.9, "C151": 1.02}, "moments_muB": {"cell": -0.63, "Ru133": 0.0, "C151": 0.0}, "work_function_eV": 3.55, "d_band_centres_from_the_fermi_level_eV": {"Ru133": -2.82}, "cell's_moment_by_method_muB": {"r²SCAN+rVV10": 0.6, "rev-vdW-DF2": 0.0, "optB88-vdW": 0.0, "RPBE": 0.0}, "dipole_e_Å": 1.5}, "the free molecule": {"bonded_neighbours_Å": {"H155": "H156 0.74", "H156": "H155 0.74"}, "bader_charges_e": {"H155": 0.0, "H156": 0.0}, "homo_lumo_gap_eV": {"r²SCAN+rVV10": 10.91}}, "the bound molecule": {"bonded_neighbours_Å": {"Ru133": "9 C at 1.87 to 2.29", "C151": "O152 1.15, Ru133 1.87", "H155": "H156 0.74", "H156": "H155 0.74"}, "bader_charges_e": {"Ru133": 0.9, "C151": 1.02, "H155": 0.0, "H156": 0.0, "sum over the atoms from the gas": 0.0}, "moments_muB": {"cell": -0.57, "Ru133": 0.0, "C151": 0.0, "H155": 0.0, "H156": 0.0}, "work_function_eV": 3.54, "dipole_e_Å": 1.5}}, "vibrations": {"method": "r²SCAN+rVV10, harmonic, with imaginary wavenumbers written as negative", "moving_atoms": "H2", "zero_point_energy_less_the_reactants_eV": 0.03, "wavenumbers_per_cm": [4406, 169, 134, 90, 72, 36]}, "positions_Å": "Ru133 10.95 9.32 17.32; C151 9.81 9.61 18.76; O152 9.16 9.76 19.70; H155 12.58 11.22 20.63; H156 12.02 11.40 20.17"}, "notes_on_the_binding": ["In optB88-vdW the atoms' moments differ much from r²SCAN+rVV10's in the surface alone and the bound molecule.", "In rev-vdW-DF2 the atoms' moments differ much from r²SCAN+rVV10's in the surface alone and the bound molecule.", "In RPBE the atoms' moments differ much from r²SCAN+rVV10's in the surface alone and the bound molecule."], "reactions": [{"sort": "transfer of its hydrogen to the fragment's C₅H₅", "equation": "Ru(C₅H₅)(C₂H₄)(CO)₂* + H₂ → RuH(C₂H₄)(CO)₂* + CpH", "reacting_bonds": {"where_the_path's_search_began": "at the grafted Ru, with the molecule's hydrogen going straight to the C₅H₅", "bonds_to_form": ["H156–C135", "Ru133–H155"], "bonds_to_break": ["H155–H156"], "bonds_free_to_break_or_stay": ["Ru133–C134", "Ru133–C135", "Ru133–C136", "Ru133–C137", "Ru133–C138"]}, "outcome": "Two saddles were found on the path. The product has a lower form, which a learned potential found and DFT relaxed, and the way to it wasn't calculated.", "doubts": ["Some of these results are doubtful; see the notes after them."], "values": [{"quantity": "barrier, from the bound molecule to the highest saddle", "eV": {"r²SCAN+rVV10": 1.34, "optB88-vdW": 1.25, "rev-vdW-DF2": 1.38, "RPBE": 1.65}, "agreement": "The slab's 3 methods with dispersion span 0.13 eV, or 10% of r²SCAN+rVV10's value."}, {"quantity": "energy of the highest saddle, from the reactants apart", "eV": {"r²SCAN+rVV10": 1.31, "optB88-vdW": 1.21, "rev-vdW-DF2": 1.35, "RPBE": 1.66}, "agreement": "The slab's 3 methods with dispersion agree on the sign, and span 0.14 eV, or 11% of r²SCAN+rVV10's value. RPBE, without dispersion, has the same sign as r²SCAN+rVV10."}, {"quantity": "reaction energy with all the products on the surface, from the reactants apart", "eV": {"r²SCAN+rVV10": -0.14, "optB88-vdW": -0.13, "rev-vdW-DF2": -0.01, "RPBE": 0.13}, "agreement": "The slab's 3 methods with dispersion agree on the sign, and span 0.13 eV, or 93% of r²SCAN+rVV10's value. RPBE, without dispersion, has the opposite sign to r²SCAN+rVV10."}, {"quantity": "reaction energy with the by-product in the gas, from the reactants apart", "eV": {"r²SCAN+rVV10": 0.23, "optB88-vdW": 0.29, "rev-vdW-DF2": 0.24, "RPBE": -0.13}, "agreement": "The slab's 3 methods with dispersion agree on the sign, and span 0.06 eV, or 26% of r²SCAN+rVV10's value. RPBE, without dispersion, has the opposite sign to r²SCAN+rVV10."}, {"quantity": "the same, with the product in its settled form", "eV": {"r²SCAN+rVV10": -0.09, "optB88-vdW": 0.04, "rev-vdW-DF2": 0.02, "RPBE": -0.47}, "agreement": "The slab's 3 methods with dispersion disagree on the sign, and span 0.13 eV, about a value near zero. RPBE, without dispersion, has the same sign as r²SCAN+rVV10."}, {"quantity": "desorption energy of the by-product, which includes the surface's relaxation afterwards, with no barrier searched for", "eV": {"r²SCAN+rVV10": 0.38, "optB88-vdW": 0.42, "rev-vdW-DF2": 0.26, "RPBE": -0.27}, "agreement": "The slab's 3 methods with dispersion agree on the sign, and span 0.16 eV, or 42% of r²SCAN+rVV10's value. RPBE, without dispersion, has the opposite sign to r²SCAN+rVV10."}], "notes": ["In optB88-vdW the atoms' moments differ much from r²SCAN+rVV10's in the surface before the step, saddle 1, saddle 2, the path's end, the adsorbed complex, the surface after the step and the settled product.", "In rev-vdW-DF2 the atoms' moments differ much from r²SCAN+rVV10's in the surface before the step, saddle 1, saddle 2, the path's end, the adsorbed complex, the surface after the step and the settled product.", "In RPBE the atoms' moments differ much from r²SCAN+rVV10's in the surface before the step, saddle 1, saddle 2, the path's end, the adsorbed complex, the surface after the step and the settled product."], "states": [{"state": "the path's start", "is": "a minimum", "energy_eV": 0.0, "lengths_Å": {"H156–C135": 3.43, "Ru133–H155": 4.83, "H155–H156": 0.74, "Ru133–C134": 2.24, "Ru133–C135": 2.23, "Ru133–C136": 2.29, "Ru133–C137": 2.29, "Ru133–C138": 2.26}, "other_bonds_since_the_reactants": "Ru88–O127 parted"}, {"state": "saddle 1", "is": "a saddle", "energy_eV": 1.31, "lengths_Å": {"H156–C135": 2.53, "Ru133–H155": 2.46, "H155–H156": 0.76, "Ru133–C134": 2.23, "Ru133–C135": 2.79, "Ru133–C136": 3.61, "Ru133–C137": 3.75, "Ru133–C138": 3.05}, "angles_deg": {"H155–H156–C135": 139, "Ru133–C135–H156": 51, "H156–H155–Ru133": 70, "C134–Ru133–H155": 101, "C135–Ru133–H155": 73, "C136–Ru133–H155": 64, "C137–Ru133–H155": 76, "C138–Ru133–H155": 96}, "imaginary_wavenumber_per_cm": 217, "bonded_neighbours_Å": {"Ru133": "C151 1.84, C153 1.95, C144 2.16, C145 2.20, C134 2.23, O127 2.14", "C134": "H139 1.09, C138 1.46, C135 1.47, Ru133 2.23", "C135": "H140 1.08, C136 1.37, C134 1.47", "C136": "H141 1.08, C135 1.37, C137 1.44", "C137": "H142 1.08, C138 1.36, C136 1.44", "C138": "H143 1.08, C137 1.36, C134 1.46", "H155": "H156 0.76", "H156": "H155 0.76"}, "bader_charges_e": {"Ru133": 1.07, "C134": -0.17, "C135": -0.1, "C136": -0.03, "C137": -0.02, "C138": -0.04, "H155": 0.04, "H156": -0.02}, "moments_muB": {"cell": -0.09, "Ru133": 0.0, "C134": 0.0, "C135": 0.0, "C136": 0.0, "C137": 0.0, "C138": 0.0, "H155": 0.0, "H156": 0.0}, "work_function_eV": 4.66, "dipole_e_Å": 0.53, "other_bonds_since_the_reactants": "O127–Ru133 formed, and Ru55–O92 and Ru88–O127 parted"}, {"state": "intermediate 1", "is": "a minimum", "energy_eV": 0.97, "lengths_Å": {"H156–C135": 1.97, "Ru133–H155": 1.77, "H155–H156": 0.84, "Ru133–C134": 2.3, "Ru133–C135": 3.07, "Ru133–C136": 3.91, "Ru133–C137": 3.91, "Ru133–C138": 3.09}, "other_bonds_since_the_reactants": "O127–Ru133 and Ru133–H156 formed, and Ru55–O92 and Ru88–O127 parted"}, {"state": "saddle 2", "is": "a saddle", "energy_eV": 0.99, "lengths_Å": {"H156–C135": 1.64, "Ru133–H155": 1.72, "H155–H156": 0.92, "Ru133–C134": 2.34, "Ru133–C135": 3.01, "Ru133–C136": 3.86, "Ru133–C137": 3.91, "Ru133–C138": 3.13}, "angles_deg": {"H155–H156–C135": 176, "Ru133–C135–H156": 35, "H156–H155–Ru133": 87, "C134–Ru133–H155": 86, "C135–Ru133–H155": 58, "C136–Ru133–H155": 53, "C137–Ru133–H155": 68, "C138–Ru133–H155": 87}, "imaginary_wavenumber_per_cm": 333, "bonded_neighbours_Å": {"Ru133": "H155 1.72, H156 1.91, C151 1.84, C153 1.91, C144 2.27, C145 2.29, C134 2.34, O127 2.14", "C134": "H139 1.09, C138 1.43, C135 1.50, Ru133 2.34", "C135": "H140 1.08, C136 1.38, C134 1.50", "C136": "H141 1.08, C135 1.38, C137 1.42", "C137": "H142 1.08, C138 1.38, C136 1.42", "C138": "H143 1.08, C137 1.38, C134 1.43", "H155": "H156 0.92, Ru133 1.72", "H156": "H155 0.92, Ru133 1.91"}, "bader_charges_e": {"Ru133": 1.03, "C134": -0.17, "C135": -0.14, "C136": -0.02, "C137": -0.02, "C138": -0.02, "H155": -0.12, "H156": 0.18}, "moments_muB": {"cell": -0.25, "Ru133": 0.0, "C134": 0.0, "C135": 0.0, "C136": 0.0, "C137": 0.0, "C138": 0.0, "H155": 0.0, "H156": 0.0}, "work_function_eV": 4.55, "dipole_e_Å": 0.62, "other_bonds_since_the_reactants": "O127–Ru133 formed, and Ru55–O92 and Ru88–O127 parted"}, {"state": "the path's end", "is": "a minimum", "energy_eV": -0.14, "lengths_Å": {"H156–C135": 1.09, "Ru133–H155": 1.59, "H155–H156": 2.95, "Ru133–C134": 2.49, "Ru133–C135": 3.41, "Ru133–C136": 3.8, "Ru133–C137": 3.38, "Ru133–C138": 2.53}, "bonded_neighbours_Å": {"Ru133": "H155 1.59, C151 1.83, C153 1.87, C144 2.41, C145 2.41, C134 2.49, C138 2.53, O127 2.16", "C134": "H139 1.08, C138 1.38, C135 1.50, Ru133 2.49", "C135": "H156 1.09, H140 1.10, C136 1.49, C134 1.50", "C136": "H141 1.08, C137 1.34, C135 1.49", "C137": "H142 1.08, C136 1.34, C138 1.46", "C138": "H143 1.08, C134 1.38, C137 1.46, Ru133 2.53", "H155": "Ru133 1.59", "H156": "C135 1.09"}, "bader_charges_e": {"Ru133": 0.95, "C134": -0.11, "C135": 0.03, "C136": -0.03, "C137": 0.01, "C138": -0.08, "H155": -0.13, "H156": 0.04}, "moments_muB": {"cell": -0.44, "Ru133": 0.0, "C134": 0.0, "C135": 0.0, "C136": 0.0, "C137": 0.0, "C138": 0.0, "H155": 0.0, "H156": 0.0}, "work_function_eV": 4.27, "dipole_e_Å": 0.87, "other_bonds_since_the_reactants": "O127–Ru133 formed, and Ru55–O92 and Ru88–O127 parted"}, {"state": "the surface after the step", "is": "a minimum", "lengths_Å": {"Ru133–H155": 1.67}, "bonded_neighbours_Å": {"Ru133": "H155 1.67, C151 1.83, C153 1.88, C144 2.35, C145 2.41, O127 2.09", "H155": "Ru133 1.67, Ru88 1.84"}, "bader_charges_e": {"Ru133": 0.94, "H155": -0.19}, "moments_muB": {"cell": 0.13, "Ru133": -0.01, "H155": 0.0}, "work_function_eV": 4.76, "cell's_moment_by_method_muB": {"r²SCAN+rVV10": 0.1, "rev-vdW-DF2": 0.0, "optB88-vdW": 0.0, "RPBE": 0.0}, "dipole_e_Å": 0.44, "other_bonds_since_the_reactants": "Ru88–H155 and O127–Ru133 formed, and Ru55–O92 and Ru88–O127 parted"}, {"state": "the leaving gas", "is": "a molecule of C₅H₆", "lengths_Å": {"H156–C135": 1.1}, "bonded_neighbours_Å": {"C134": "H139 1.08, C138 1.35, C135 1.50", "C135": "H140 1.10, H156 1.10, C134 1.50, C136 1.50", "C136": "H141 1.08, C137 1.35, C135 1.50", "C137": "H142 1.08, C136 1.35, C138 1.46", "C138": "H143 1.08, C134 1.35, C137 1.46", "H156": "C135 1.10"}, "bader_charges_e": {"C134": -0.05, "C135": 0.02, "C136": -0.05, "C137": -0.04, "C138": -0.04, "H156": 0.03}, "homo_lumo_gap_eV": {"r²SCAN+rVV10": 4.15}}, {"state": "the settled product", "bonded_neighbours_Å": {"Ru133": "H155 1.68, C151 1.85, C153 1.86, C145 2.37, C144 2.37, O99 2.13, O127 2.14", "H155": "Ru133 1.68, Ru85 1.99"}, "bader_charges_e": {"Ru133": 1.08, "H155": -0.2}, "moments_muB": {"cell": -1.07, "Ru133": 0.0, "H155": 0.0}, "work_function_eV": 4.64, "dipole_e_Å": 0.55}], "vibrations_at_its_top": {"method": "r²SCAN+rVV10, harmonic, with imaginary wavenumbers written as negative", "moving_atoms": "C5H7O", "zero_point_energy_less_the_reactants_eV": 0.02, "wavenumbers_per_cm": [4143, 3218, 3205, 3197, 3185, 3115, 1544, 1438, 1406, 1385, 1319, 1262, 1135, 1106, 1055, 1024, 994, 947, 924, 898, 835, 825, 777, 743, 646, 615, 577, 467, 311, 279, 223, 172, 160, 142, 140, 119, 88, 63, -237]}, "positions_Å": {"saddle 1": "O127 12.13 11.48 14.43; Ru133 11.21 11.45 16.37; C134 12.95 10.64 17.49; C135 13.38 11.92 18.05; C136 14.55 12.29 17.45; C137 14.95 11.25 16.53; C138 14.01 10.26 16.56; H139 12.58 9.88 18.18; H140 12.88 12.45 18.86; H141 15.10 13.20 17.62; H142 15.83 11.29 15.91; H143 14.02 9.36 15.96; C144 10.83 9.32 16.32; C145 9.82 9.94 15.58; C151 10.41 11.52 18.02; C153 9.76 12.50 15.60; H155 11.94 13.76 15.94; H156 12.06 13.58 16.67", "the surface after the step": "Ru88 9.52 11.44 12.31; O127 12.13 11.50 14.35; Ru133 10.35 10.66 15.05; C144 11.92 9.66 16.47; C145 10.93 8.73 16.35; C151 10.07 11.95 16.31; C153 8.66 9.96 15.49; H155 9.59 11.82 14.10"}, "notes_on_the_results": {"doubts": ["By saddle 1, Ru55–O92 parted too. The energies include that.", "The single point of saddle 2 has a force of 0.19 eV/Å, where the run that made its structure had 0.02.", "The single point of the path's end has a force of 0.20 eV/Å, where the run that made its structure had 0.03."]}}], "rates": {"about": "Rates are by transition-state theory, from each named method's energies on r²SCAN+rVV10's structures, with a value for each temperature. The spread is the range of the methods' logarithms. rev-vdW-DF2 and optB88-vdW are close kin, so their agreement shows little. Gases are ideal, with their translation, rigid rotation, symmetry number and spin. Calculated vibrations are r²SCAN+rVV10's harmonic ones, of the whole molecule and of the surface's light atoms that it engages. A small imaginary one counts as real, and any under 50 cm⁻¹ is raised to that. Every site is taken to cover 0.2 nm², to match the calculated one, to ignore its neighbours and to trap each molecule that strikes it while it's empty. Desorption follows from that by detailed balance. “At once” marks a constant over kT/h, about 10¹³ s⁻¹, where this theory fails and no spread is given. A reaction's rate is how fast an unreacted site is converted for good, if that were its only reaction. A product can fall back until its by-product leaves, or until a further step uses it up, which is assumed to take a second. Only the time that a site spends unreacted is counted, so a rate can exceed that step's. The rate includes the wait for a molecule, so it can't exceed the collisions, and methods that all reach that limit may still differ on the barrier. Tunnelling, other conformers and a weakly bound molecule's free gliding are left out, so the spread isn't the whole error. These are single steps on an ideal face, and not rates of growth.", "celsius": [150, 250, 350, 450], "gas_pressure_Pa": 10, "log10_collisions_with_a_site_per_second": [5.3, 5.2, 5.2, 5.1], "the_whole_molecule": {"vibrations": "calculated", "entropy_of_adsorption_J_per_mol_K_at_250_C_and_1_bar": -49, "desorption": {"log10_prefactor_per_second_at_250_C": 11.5, "log10_rate_constant_per_second": {"r²SCAN+rVV10": [12.2, 12.1, 12.0, 11.9], "rev-vdW-DF2": [12.2, 12.1, 12.0, 11.9], "optB88-vdW": [12.1, 12.0, 11.9, 11.8], "spread": [0.1, 0.1, 0.1, 0.1]}}, "log10_share_of_sites_taken_if_it_did_not_react": {"r²SCAN+rVV10": [-7.0, -6.9, -6.8, -6.8], "rev-vdW-DF2": [-6.9, -6.9, -6.8, -6.7], "optB88-vdW": [-6.8, -6.8, -6.7, -6.7], "spread": [0.2, 0.1, 0.1, 0.1]}}, "reactions": [{"equation": "Ru(C₅H₅)(C₂H₄)(CO)₂* + H₂ → RuH(C₂H₄)(CO)₂* + CpH", "vibrations": "calculated", "over_its_transition_state_from_the_bound_molecule": {"log10_prefactor_per_second_at_250_C": 11.4, "arrhenius_activation_energy_eV_at_250_C": {"r²SCAN+rVV10": 1.31, "rev-vdW-DF2": 1.36, "optB88-vdW": 1.23}, "log10_rate_constant_per_second": {"r²SCAN+rVV10": [-4.3, -1.3, 0.8, 2.2], "rev-vdW-DF2": [-4.8, -1.7, 0.4, 1.9], "optB88-vdW": [-3.2, -0.4, 1.5, 2.8], "spread": [1.6, 1.3, 1.1, 0.9]}}, "log10_reverse_rate_constant_per_second": {"r²SCAN+rVV10": [-1.6, 1.4, 3.5, 5.1], "rev-vdW-DF2": [-0.6, 2.3, 4.2, 5.7], "optB88-vdW": [-0.3, 2.5, 4.4, 5.9], "spread": [1.3, 1.1, 0.9, 0.8]}, "desorption_of_its_by_product": "at once", "log10_chance_that_a_colliding_molecule_reacts_before_it_leaves": {"r²SCAN+rVV10": [-16.5, -13.4, -11.2, -9.7], "rev-vdW-DF2": [-17.0, -13.8, -11.6, -10.0], "optB88-vdW": [-15.3, -12.4, -10.4, -9.0], "spread": [1.7, 1.4, 1.2, 1.0]}, "log10_rate_per_site_per_second": {"r²SCAN+rVV10": [-11.2, -8.2, -6.1, -4.5], "rev-vdW-DF2": [-11.7, -8.6, -6.4, -4.8], "optB88-vdW": [-10.0, -7.2, -5.3, -3.8], "spread": [1.7, 1.4, 1.1, 1.0]}}]}, "notes_on_the_results": {"doubts": ["This is one patch of 1.6 nm², whose sites differ from each other and from other patches', and it has many forms of much the same energy. Its thickness and oxygen content were set, and not calculated. In r²SCAN+rVV10 some of its Ru have weak moments, which weren't checked against a measurement.", "The fragment is taken as given. By r²SCAN+rVV10 at 250 °C and 10 Pa it forms at 10^2.2 s⁻¹ for each site, and falls back at 10^1.4 s⁻¹."]}, "run_times": ["a run of the DFT code that needed more memory, 15 runs (145 to 156 atoms): 1,112 to 11,496 s each on 16 vCPUs (AMD EPYC, Intel Xeon).", "r²SCAN+rVV10 relaxation, with the learned potential PET-MAD choosing the steps, 4 runs (145 to 154 atoms): 673 to 2,782 s each on 32 vCPUs (AMD EPYC, Intel Xeon).", "r²SCAN+rVV10 single point, with a search for lower electronic states, 10 runs (145 to 156 atoms): 1,056 to 4,026 s each on 16 vCPUs (AMD EPYC, Intel Xeon).", "r²SCAN+rVV10 relaxation of a molecule in the DFT code, with the learned potential PET-MAD choosing the steps, 2 runs (2 to 11 atoms): 13 to 21 s each on 8 vCPUs (AMD EPYC).", "r²SCAN+rVV10 single point of a molecule in the DFT code, with a search for lower electronic states, 2 runs (2 to 11 atoms): 18 to 36 s each on 8 vCPUs (AMD EPYC).", "search for the step's paths with the learned potential PET-MAD and D3(BJ) (156 atoms): 4,080 s on 16 vCPUs (AMD EPYC).", "r²SCAN+rVV10 search for saddles and their ends in the DFT code, with the learned potential PET-MAD choosing the steps, 5 runs (156 atoms): 4,693 to 54,214 s each on 32 vCPUs (AMD EPYC, Intel Xeon).", "r²SCAN+rVV10 relaxation, with the learned potential PET-MAD choosing the steps (156 atoms): 6,686 s on 16 vCPUs (Intel Xeon).", "anneals by molecular dynamics, and relaxations with a learned potential, and not DFT (145 atoms): 41 s on one shared H100.", "rev-vdW-DF2 single point, with a search for lower electronic states, 2 runs (145 to 154 atoms): 677 to 777 s each on 16 vCPUs (AMD EPYC, Intel Xeon).", "optB88-vdW single point, with a search for lower electronic states, 2 runs (145 to 154 atoms): 498 to 551 s each on 16 vCPUs (AMD EPYC).", "RPBE single point, with a search for lower electronic states, 2 runs (145 to 154 atoms): 810 to 1,214 s each on 16 vCPUs (AMD EPYC, Intel Xeon).", "rev-vdW-DF2 single point of a molecule in the DFT code, with a search for lower electronic states, 2 runs (2 to 11 atoms): 10 to 23 s each on 8 vCPUs (AMD EPYC).", "optB88-vdW single point of a molecule in the DFT code, with a search for lower electronic states, 2 runs (2 to 11 atoms): 10 to 23 s each on 8 vCPUs (AMD EPYC).", "RPBE single point of a molecule in the DFT code, with a search for lower electronic states, 2 runs (2 to 11 atoms): 6 to 14 s each on 8 vCPUs (AMD EPYC).", "rev-vdW-DF2 single points on 5 structures in the DFT code, with a search for lower electronic states (156 atoms): 2,117 s on 16 vCPUs (AMD EPYC).", "optB88-vdW single points on 5 structures in the DFT code, with a search for lower electronic states (156 atoms): 2,569 s on 16 vCPUs (AMD EPYC).", "RPBE single points on 5 structures in the DFT code, with a search for lower electronic states (156 atoms): 2,729 s on 16 vCPUs (AMD EPYC).", "r²SCAN+rVV10 force constants by finite differences in the DFT code, 6 runs (145 to 156 atoms): 817 to 5,167 s each on 32 vCPUs (AMD EPYC, Intel Xeon).", "r²SCAN+rVV10 force constants by finite differences in the DFT code, 2 runs (2 to 11 atoms): 25 to 256 s each on 8 vCPUs (AMD EPYC)."]}